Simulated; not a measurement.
{"material": "amorphous GaLaO₃ on monolayer WSe₂", "family": "amorphous insulators on monolayer channels", "design": {"channel": "WSe2", "host": "Ga", "guest": "La", "share": 0.5, "nitrogen": 0}, "what": "one periodic stack of amorphous GaLaO₃ and monolayer WSe₂, with two interfaces", "formula": "Ga25La25W12H8O79Se24", "method": "A stack is periodic, with one perfect trigonal prismatic sheet of 12 formula units between the two faces of a film of the insulator. The film was melted and quenched alone by the learned potential PET-MAD, with every mass set to 25 u, and four hydrogens on each face, which extra anions balance (two H₂O in an oxide). Restraints kept it within 21 Å, the anions apart, and each hydrogen on an anion near its face. That potential, with D3's dispersion, laid the sheet on the film and set the stack's height. Then r²SCAN+rVV10 relaxed its atoms for up to about eight steps at Γ, and r²SCAN at one other k-point lined up the sheet and the film's middle by the potentials at their atoms. The insulator's edges are medians over 6 cells of the glass alone, which PET-MAD quenched and r²SCAN relaxed. They are from PBE0 with 1/ε∞ of exact exchange, in one snapshot of PET-MAD's zero-point and 300 K vibrations. The sheet is cut from the 2H crystal, as r²SCAN+rVV10 relaxes that. Its edges are the free sheet's in HSE06, each moved as spin–orbit coupling moves r²SCAN's. The code is our DFT code, but for the crystal, the spin–orbit shifts and the glass's ε∞, which are VASP's.", "check_against_measurements": {"summary": "This method failed its check, against 20 barriers for holes by photoemission on MoS₂ and WS₂ of one or more layers. A change of insulator was 1.31 eV off (root mean square), where 0.5 was allowed and predicting no change gives 1.28. The values were 1.0 eV off, and the worst, one each of TiO₂ and ZnO, 2.5 eV. Three changes of channel on silica were 0.95 eV off, against 0.57. Six conduction edges by internal photoemission were from 0.4 eV too low to 1.4 eV too high. These figures are from before hydrogen was tethered to the anions in the melt. The channel's gap, which the barrier for electrons subtracts, is unchecked, as are the density, the permittivity and the bonds.", "properties": {}}, "caveats": ["The barriers rest on the dipoles of the film's faces, which the potential and the assumed amount of hydrogen set, and the standard errors leave that out. The potential feels no long-range field, and nothing keeps a film unpolarised. So a stack's barriers are for the film's middle, between faces whose own can differ by 2 eV. An insulator that is grown on a sheet may meet it quite differently, and its screening of the sheet's gap isn't included.", "A stack has a gap if r²SCAN gives it over 0.3 eV at its one k-point. The others are averaged in, and the mean is unsound if they are the majority.", "By our own rule, a cell is partly crystallised if its cations' strongest Bragg peak is over half a perfect crystal's. Glassy ones have 0.15 to 0.4 of it, and some lie between.", "The hybrid's gaps of these glasses can miss those of real films by about 2 eV either way. Silica's is 9.9 eV against a measured 8.9 (Afanas'ev and Stesmans, 2000).", "The quick quench leaves defects in some films, such as molecules of water, or silicon with under four anions."], "this_stack": {"electron_barrier_ev": 1.538, "hole_barrier_ev": 1.976, "r2scan_gap_at_one_k_point_ev": 1.962}, "mean_of_all_stacks": {"electron_barrier_ev": 1.962, "hole_barrier_ev": 1.552, "percent_with_a_gap": 100.0}, "partly_crystallised": false, "strongest_bragg_peak_of_the_cations": 0.173, "closest_pair_across_without_hydrogen": {"atoms": "Se–O", "angstrom": 3.0}, "hydrogens_on_no_anion": 0, "oxygens_with_two_or_more_hydrogens": 0, "quench_ps": 14.7, "structure_from_learned_potential": {"lattice_angstrom": [[11.424, 0.0, 0.0], [-5.712, 9.894, 0.0], [0.0, 0.0, 25.755]], "sites_fractional": [["W", 0.1477, 0.6562, 0.06], ["Se", 0.815, 0.3219, 0.995], ["Se", 0.8164, 0.326, 0.1251], ["W", 0.318, 0.9919, 0.0615], ["Se", 0.9826, 0.657, 0.9947], ["Se", 0.9805, 0.6558, 0.1241], ["W", 0.1488, 0.1586, 0.0602], ["Se", 0.8167, 0.8252, 0.9944], ["Se", 0.8161, 0.8235, 0.1236], ["W", 0.315, 0.4901, 0.0593], ["Se", 0.9824, 0.1575, 0.9954], ["Se", 0.9827, 0.1579, 0.1248], ["W", 0.4836, 0.8254, 0.0609], ["Se", 0.1486, 0.4907, 0.9948], ["Se", 0.1493, 0.4904, 0.1244], ["W", 0.4814, 0.322, 0.0593], ["Se", 0.1509, 0.9903, 0.9979], ["Se", 0.1477, 0.9904, 0.1245], ["W", 0.6493, 0.658, 0.0586], ["Se", 0.3154, 0.3231, 0.9951], ["Se", 0.3161, 0.3241, 0.1241], ["W", 0.8164, 0.9916, 0.06], ["Se", 0.4824, 0.6596, 0.9955], ["Se", 0.4818, 0.6561, 0.1236], ["W", 0.6494, 0.158, 0.0608], ["Se", 0.3175, 0.8253, 0.9972], ["Se", 0.3135, 0.8222, 0.1252], ["W", 0.8157, 0.4898, 0.0588], ["Se", 0.4829, 0.1557, 0.9957], ["Se", 0.4833, 0.1587, 0.1255], ["W", 0.9813, 0.8221, 0.0599], ["Se", 0.6479, 0.4894, 0.9943], ["Se", 0.6481, 0.4903, 0.1215], ["W", 0.9821, 0.324, 0.06], ["Se", 0.6491, 0.9915, 0.9959], ["Se", 0.6504, 0.9914, 0.1252], ["O", 0.4829, 0.4474, 0.609], ["O", 0.9458, 0.406, 0.78], ["O", 0.9396, 0.4017, 0.4651], ["O", 0.7675, 0.2827, 0.3651], ["O", 0.4656, 0.9891, 0.7119], ["La", 0.1227, 0.112, 0.6378], ["La", 0.8474, 0.9967, 0.7499], ["La", 0.2364, 0.642, 0.8336], ["O", 0.6558, 0.7462, 0.2382], ["O", 0.7314, 0.4141, 0.5332], ["Ga", 0.2148, 0.2088, 0.2698], ["O", 0.3936, 0.0401, 0.355], ["O", 0.1639, 0.1988, 0.7229], ["O", 0.7425, 0.1795, 0.5334], ["O", 0.54, 0.1741, 0.6157], ["O", 0.0564, 0.8625, 0.3321], ["La", 0.1363, 0.4006, 0.7166], ["La", 0.2041, 0.8401, 0.7109], ["La", 0.6458, 0.5613, 0.5468], ["O", 0.8671, 0.8725, 0.4295], ["O", 0.9481, 0.0856, 0.5776], ["O", 0.2271, 0.753, 0.3449], ["O", 0.7421, 0.1005, 0.7953], ["O", 0.3376, 0.251, 0.8133], ["La", 0.9784, 0.7885, 0.853], ["O", 0.4634, 0.7103, 0.3228], ["Ga", 0.4306, 0.2134, 0.3478], ["O", 0.723, 0.5606, 0.4509], ["O", 0.45, 0.0955, 0.8687], ["Ga", 0.9209, 0.7757, 0.6176], ["La", 0.4873, 0.7979, 0.6831], ["O", 0.2433, 0.4561, 0.7952], ["Ga", 0.7674, 0.2695, 0.783], ["O", 0.9857, 0.6927, 0.4161], ["O", 0.7255, 0.9143, 0.5324], ["O", 0.6023, 0.0126, 0.4447], ["Ga", 0.0347, 0.349, 0.4211], ["O", 0.7739, 0.5394, 0.7494], ["O", 0.2759, 0.2255, 0.3394], ["Ga", 0.8148, 0.1609, 0.3387], ["O", 0.2159, 0.107, 0.5531], ["O", 0.7837, 0.1778, 0.2696], ["Ga", 0.543, 0.448, 0.4315], ["Ga", 0.2256, 0.6807, 0.5752], ["La", 0.5867, 0.5139, 0.6945], ["La", 0.9633, 0.6065, 0.4985], ["O", 0.482, 0.2941, 0.7191], ["Ga", 0.9266, 0.5151, 0.6338], ["Ga", 0.5274, 0.7546, 0.5514], ["O", 0.6977, 0.0098, 0.6489], ["Ga", 0.3424, 0.4795, 0.6164], ["O", 0.3043, 0.0774, 0.6735], ["O", 0.479, 0.887, 0.5489], ["O", 0.8567, 0.881, 0.8195], ["O", 0.7222, 0.5478, 0.24], ["O", 0.2607, 0.0098, 0.7793], ["La", 0.9946, 0.3021, 0.5524], ["O", 0.7574, 0.6113, 0.8606], ["Ga", 0.2971, 0.0902, 0.8441], ["Ga", 0.7765, 0.9377, 0.6057], ["La", 0.7616, 0.3742, 0.2813], ["O", 0.2944, 0.3936, 0.2549], ["O", 0.6955, 0.2432, 0.7138], ["O", 0.4607, 0.7876, 0.853], ["La", 0.6216, 0.8105, 0.4044], ["Ga", 0.3092, 0.6557, 0.3609], ["Ga", 0.7849, 0.1862, 0.6712], ["O", 0.0865, 0.8141, 0.2222], ["La", 0.3242, 0.5153, 0.4655], ["La", 0.3309, 0.9853, 0.5815], ["O", 0.4165, 0.5135, 0.882], ["O", 0.891, 0.7595, 0.5451], ["O", 0.5461, 0.6634, 0.4963], ["La", 0.5038, 0.9652, 0.8018], ["O", 0.1844, 0.4919, 0.3907], ["La", 0.6282, 0.7296, 0.84], ["O", 0.1853, 0.7932, 0.8814], ["O", 0.4507, 0.9333, 0.2336], ["Ga", 0.6346, 0.0046, 0.5137], ["La", 0.3487, 0.9241, 0.432], ["O", 0.9389, 0.2007, 0.6965], ["O", 0.5419, 0.519, 0.7887], ["Ga", 0.3697, 0.4203, 0.8192], ["Ga", 0.9392, 0.5518, 0.753], ["O", 0.9644, 0.2023, 0.379], ["Ga", 0.6848, 0.2721, 0.5761], ["O", 0.876, 0.8907, 0.6533], ["O", 0.9254, 0.5789, 0.306], ["Ga", 0.0486, 0.6997, 0.349], ["O", 0.5229, 0.2904, 0.4086], ["O", 0.3256, 0.1546, 0.2362], ["La", 0.9889, 0.9783, 0.5048], ["O", 0.0436, 0.5404, 0.5782], ["O", 0.3791, 0.5483, 0.6834], ["O", 0.1991, 0.7696, 0.5196], ["Ga", 0.8294, 0.7041, 0.404], ["O", 0.5439, 0.3342, 0.2991], ["O", 0.6607, 0.3113, 0.8239], ["La", 0.5312, 0.5453, 0.3002], ["Ga", 0.507, 0.159, 0.6875], ["O", 0.3334, 0.5982, 0.5643], ["O", 0.7357, 0.6921, 0.3452], ["O", 0.4767, 0.537, 0.3955], ["Ga", 0.324, 0.1808, 0.4924], ["O", 0.0572, 0.705, 0.7877], ["O", 0.0437, 0.0713, 0.2763], ["O", 0.0997, 0.8647, 0.6287], ["O", 0.1659, 0.344, 0.6185], ["O", 0.4259, 0.3718, 0.4901], ["O", 0.4338, 0.1023, 0.4982], ["O", 0.1385, 0.0317, 0.8789], ["O", 0.8139, 0.5891, 0.6318], ["O", 0.1102, 0.3014, 0.4781], ["O", 0.6246, 0.8278, 0.7566], ["O", 0.3888, 0.7383, 0.4257], ["La", 0.6254, 0.936, 0.2601], ["Ga", 0.678, 0.4762, 0.8125], ["O", 0.8353, 0.3274, 0.6215], ["La", 0.2733, 0.9257, 0.2698], ["O", 0.6156, 0.7465, 0.611], ["La", 0.058, 0.0515, 0.3676], ["O", 0.2961, 0.7819, 0.6334], ["La", 0.9062, 0.7815, 0.2598], ["Ga", 0.3037, 0.1731, 0.7417], ["O", 0.3209, 0.7505, 0.7579], ["O", 0.7182, 0.9758, 0.3451], ["O", 0.1863, 0.0631, 0.4475], ["O", 0.0318, 0.5689, 0.691], ["La", 0.6912, 0.2596, 0.4466], ["H", 0.6355, 0.7134, 0.2029], ["H", 0.2527, 0.415, 0.2268], ["H", 0.4174, 0.225, 0.2448], ["H", 0.6851, 0.5295, 0.2053], ["H", 0.3959, 0.4592, 0.9129], ["H", 0.1512, 0.0455, 0.9161], ["H", 0.2334, 0.8282, 0.9136], ["H", 0.5274, 0.1865, 0.8604]]}, "structure_after_r2scan": {"lattice_angstrom": [[11.424, 0.0, 0.0], [-5.712, 9.894, 0.0], [0.0, 0.0, 25.755]], "sites_fractional": [["W", 0.2034, 0.6332, 0.0562], ["Se", 0.8696, 0.298, 0.9916], ["Se", 0.8706, 0.3009, 0.1219], ["W", 0.3716, 0.9656, 0.0575], ["Se", 0.0373, 0.6338, 0.991], ["Se", 0.0372, 0.6328, 0.1218], ["W", 0.2045, 0.1326, 0.057], ["Se", 0.8721, 0.8005, 0.9917], ["Se", 0.8707, 0.7979, 0.1216], ["W", 0.3699, 0.4648, 0.0555], ["Se", 0.0359, 0.1325, 0.9929], ["Se", 0.0378, 0.1327, 0.1222], ["W", 0.5358, 0.7991, 0.0567], ["Se", 0.2012, 0.4651, 0.9917], ["Se", 0.2045, 0.4665, 0.1209], ["W", 0.5361, 0.2978, 0.0556], ["Se", 0.2061, 0.9658, 0.993], ["Se", 0.2043, 0.9658, 0.1224], ["W", 0.7048, 0.6323, 0.0558], ["Se", 0.3693, 0.2974, 0.9906], ["Se", 0.3714, 0.3002, 0.121], ["W", 0.8703, 0.9654, 0.0573], ["Se", 0.5392, 0.6347, 0.9917], ["Se", 0.5359, 0.6302, 0.1201], ["W", 0.7036, 0.1334, 0.0573], ["Se", 0.3707, 0.7996, 0.9915], ["Se", 0.3689, 0.7976, 0.1222], ["W", 0.8714, 0.466, 0.0557], ["Se", 0.5378, 0.1309, 0.9919], ["Se", 0.5365, 0.1336, 0.1224], ["W", 0.0383, 0.7995, 0.0572], ["Se", 0.7036, 0.465, 0.9907], ["Se", 0.7035, 0.4637, 0.1196], ["W", 0.0359, 0.299, 0.057], ["Se", 0.7037, 0.9663, 0.9924], ["Se", 0.7027, 0.9658, 0.122], ["O", 0.4726, 0.4589, 0.6133], ["O", 0.9306, 0.4001, 0.7795], ["O", 0.927, 0.4107, 0.4675], ["O", 0.753, 0.2908, 0.3678], ["O", 0.4507, 0.0005, 0.7152], ["La", 0.1099, 0.1181, 0.6377], ["La", 0.8395, 0.9948, 0.7432], ["La", 0.2415, 0.6545, 0.8344], ["O", 0.6516, 0.7655, 0.2384], ["O", 0.7201, 0.4239, 0.536], ["Ga", 0.1976, 0.21, 0.2701], ["O", 0.3798, 0.0424, 0.3531], ["O", 0.1364, 0.1917, 0.7252], ["O", 0.7264, 0.187, 0.5349], ["O", 0.5262, 0.1816, 0.618], ["O", 0.0422, 0.8671, 0.3321], ["La", 0.1186, 0.4018, 0.7168], ["La", 0.193, 0.8471, 0.712], ["La", 0.6294, 0.5666, 0.5494], ["O", 0.8506, 0.8737, 0.4305], ["O", 0.932, 0.0927, 0.5777], ["O", 0.2102, 0.755, 0.3439], ["O", 0.7153, 0.0865, 0.7893], ["O", 0.2991, 0.2471, 0.8189], ["La", 0.9708, 0.7931, 0.8527], ["O", 0.4476, 0.717, 0.3237], ["Ga", 0.4115, 0.2147, 0.3489], ["O", 0.7054, 0.5599, 0.4513], ["O", 0.436, 0.1198, 0.8759], ["Ga", 0.9087, 0.7824, 0.6187], ["La", 0.4757, 0.8067, 0.6857], ["O", 0.2377, 0.4692, 0.7928], ["Ga", 0.7532, 0.2634, 0.7821], ["O", 0.9694, 0.6947, 0.4166], ["O", 0.7095, 0.922, 0.5316], ["O", 0.5886, 0.0226, 0.4448], ["Ga", 0.0189, 0.3551, 0.4232], ["O", 0.7659, 0.5474, 0.753], ["O", 0.2551, 0.2229, 0.3397], ["Ga", 0.7962, 0.1657, 0.3416], ["O", 0.201, 0.1107, 0.5534], ["O", 0.7574, 0.1802, 0.2727], ["Ga", 0.5247, 0.4507, 0.4323], ["Ga", 0.2124, 0.6881, 0.5768], ["La", 0.5776, 0.5393, 0.6999], ["La", 0.9504, 0.616, 0.5004], ["O", 0.4619, 0.3038, 0.7228], ["Ga", 0.9123, 0.5223, 0.6359], ["Ga", 0.5131, 0.7621, 0.5515], ["O", 0.6816, 0.0138, 0.65], ["Ga", 0.3298, 0.4883, 0.6179], ["O", 0.2887, 0.0837, 0.6752], ["O", 0.4631, 0.8934, 0.5487], ["O", 0.8562, 0.8859, 0.8162], ["O", 0.6968, 0.5505, 0.2385], ["O", 0.2491, 0.0184, 0.782], ["La", 0.9798, 0.3105, 0.5544], ["O", 0.7523, 0.6172, 0.8629], ["Ga", 0.2736, 0.0882, 0.8489], ["Ga", 0.7612, 0.9444, 0.6051], ["La", 0.7414, 0.3798, 0.2841], ["O", 0.2814, 0.3943, 0.2531], ["O", 0.6799, 0.2521, 0.7146], ["O", 0.4683, 0.807, 0.8488], ["La", 0.6077, 0.8158, 0.4073], ["Ga", 0.2937, 0.6611, 0.3628], ["Ga", 0.7652, 0.1905, 0.6719], ["O", 0.0638, 0.8186, 0.2198], ["La", 0.3085, 0.5192, 0.4674], ["La", 0.3193, 0.9928, 0.5827], ["O", 0.3851, 0.53, 0.8809], ["O", 0.8772, 0.7672, 0.5466], ["O", 0.5321, 0.6687, 0.4971], ["La", 0.4764, 0.9854, 0.8069], ["O", 0.1698, 0.4965, 0.3924], ["La", 0.6242, 0.7362, 0.8334], ["O", 0.2316, 0.8587, 0.8676], ["O", 0.4268, 0.9301, 0.2298], ["Ga", 0.6186, 0.0129, 0.5139], ["La", 0.3367, 0.9332, 0.4325], ["O", 0.9197, 0.2026, 0.6958], ["O", 0.5285, 0.511, 0.7957], ["Ga", 0.3524, 0.4226, 0.8219], ["Ga", 0.9272, 0.5504, 0.7554], ["O", 0.9487, 0.2091, 0.3807], ["Ga", 0.6709, 0.2801, 0.5782], ["O", 0.8665, 0.9022, 0.6525], ["O", 0.9081, 0.586, 0.3059], ["Ga", 0.0326, 0.704, 0.3497], ["O", 0.4979, 0.2884, 0.4112], ["O", 0.309, 0.1559, 0.2364], ["La", 0.974, 0.9864, 0.5049], ["O", 0.0303, 0.5486, 0.5805], ["O", 0.3607, 0.5586, 0.6843], ["O", 0.1843, 0.7775, 0.5217], ["Ga", 0.8123, 0.7045, 0.4052], ["O", 0.5252, 0.3417, 0.3021], ["O", 0.6514, 0.3096, 0.8251], ["La", 0.5139, 0.5515, 0.3013], ["Ga", 0.49, 0.1713, 0.6899], ["O", 0.3189, 0.6044, 0.565], ["O", 0.7198, 0.6946, 0.3463], ["O", 0.4592, 0.5405, 0.3961], ["Ga", 0.309, 0.186, 0.4925], ["O", 0.0495, 0.6994, 0.7922], ["O", 0.0253, 0.0739, 0.2761], ["O", 0.0869, 0.8693, 0.6315], ["O", 0.1534, 0.3498, 0.6201], ["O", 0.4103, 0.3774, 0.492], ["O", 0.4202, 0.109, 0.4996], ["O", 0.1193, 0.0229, 0.8885], ["O", 0.8005, 0.5976, 0.6348], ["O", 0.0943, 0.307, 0.4803], ["O", 0.6295, 0.7806, 0.7427], ["O", 0.3724, 0.7442, 0.4273], ["La", 0.6001, 0.9368, 0.2646], ["Ga", 0.6709, 0.477, 0.8156], ["O", 0.8213, 0.3346, 0.6232], ["La", 0.2522, 0.9256, 0.2686], ["O", 0.6023, 0.755, 0.611], ["La", 0.0372, 0.054, 0.3677], ["O", 0.2858, 0.7898, 0.635], ["La", 0.8861, 0.7851, 0.2613], ["Ga", 0.2846, 0.1795, 0.7447], ["O", 0.3168, 0.7634, 0.7593], ["O", 0.7076, 0.9806, 0.3475], ["O", 0.1711, 0.0687, 0.4472], ["O", 0.0195, 0.5739, 0.693], ["La", 0.6762, 0.2715, 0.4495], ["H", 0.631, 0.7258, 0.2042], ["H", 0.2243, 0.424, 0.2374], ["H", 0.4005, 0.229, 0.2436], ["H", 0.6548, 0.529, 0.2048], ["H", 0.3899, 0.492, 0.9137], ["H", 0.1092, 0.0931, 0.9055], ["H", 0.2736, 0.8882, 0.9014], ["H", 0.5126, 0.2082, 0.8659]]}, "definitions": "The barrier for holes is the channel's valence edge less the insulator's, and that for electrons is the insulator's conduction edge less the channel's. By our own rule, the glass's valence edge passes over one filled level for every 20 anions, which in oxides usually puts it 0.2 to 0.7 eV under the highest, and with nitrogen can put it further. Its conduction edge passes over up to as many empty levels that are spread over fewer than ten atoms.", "run_times": ["r²SCAN and HSE06 on the channel in our DFT code, 2 runs (3 to 12 atoms): 24 to 45 s each on 16 vCPUs (AMD EPYC, Intel Xeon).", "melt, quench and vibrations of the glass with PET-MAD, 6 runs (105 atoms): 1,977 to 2,139 s each on 4 vCPUs (AMD EPYC).", "r²SCAN relaxation of the glass in our DFT code, 6 runs (105 atoms): 121 to 1,697 s each on 16 vCPUs (AMD EPYC).", "levels of the glass in our DFT code, once with HSE06 and twice with dielectric-dependent PBE0, 6 runs (105 atoms): 342 to 593 s each on 16 vCPUs (AMD EPYC, Intel Xeon).", "melt and quench of the film with PET-MAD, 16 runs (137 atoms): 2,317 to 4,117 s each on 4 vCPUs (AMD EPYC).", "relaxation of the sheet on the film with PET-MAD and D3, 16 runs (173 atoms): 213 to 679 s each on 4 vCPUs (AMD EPYC, Intel Xeon).", "r²SCAN+rVV10 relaxation of the stack in our DFT code, 16 runs (173 atoms): 102 to 231 s each on 16 vCPUs (AMD EPYC, Intel Xeon)."]}